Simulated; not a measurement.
{"formula": "Sm5Ru19P12", "space_group": "P-62m", "property": "electric field gradients and quadrupole couplings", "method": {"name": "r²SCAN", "program": "our DFT code", "known_error": "In our tests on 74 crystals, 83 quadrupole couplings of various elements lay typically 10% from the measured ones, and within 25% four times in five, though small ones can be far off."}, "notes": ["The gradients are for atoms at rest. Vzz is the tensor's principal value of largest size. A coupling is the size of eQVzz/h, for the isotope's tabulated quadrupole moment Q (Stone, IAEA, INDC(NDS)-0833, 2021). A site's number counts its element's sites in the structure's order.", "In our tests on five metals of lanthanides with 4f in the core, each relaxed in both codes, our DFT code's and VASP's gradients at atoms other than the lanthanide and Pt differed by up to a quarter, and small ones and their asymmetries by more.", "Any hyperfine field from the 4f moments of Sm is left out.", "The remaining notes are on the crystal's structure and ground state.", "Sm is calculated as trivalent, with its 4f electrons held in the core, so their moment and levels are left out. Its PAW file is pslibrary's, regenerated with an added f projector that was set by agreement with VASP."], "caution": "Some of these results are doubtful; see the notes after them.", "values": {"sites": {"Sm1": {"Vzz_1e21_V_per_m2": null}, "Sm2": {"Vzz_1e21_V_per_m2": null}, "Ru1": {"Vzz_1e21_V_per_m2": 15.4, "asymmetry": 0.0, "Vzz_axis": "along c", "isotope": "101Ru", "quadrupole_coupling_size_MHz": 172, "highest_NQR_line_MHz": 51.5}, "Ru2": {"Vzz_1e21_V_per_m2": -9.07, "asymmetry": 0.66, "Vzz_axis": "at right angles to c (towards a neighbouring P)", "isotope": "101Ru", "quadrupole_coupling_size_MHz": 101, "highest_NQR_line_MHz": 28.2}, "Ru3": {"Vzz_1e21_V_per_m2": 4.17, "asymmetry": 0.37, "Vzz_axis": "at right angles to c", "isotope": "101Ru", "quadrupole_coupling_size_MHz": 46.4, "highest_NQR_line_MHz": 13.6}, "Ru4": {"Vzz_1e21_V_per_m2": 5.17, "asymmetry": 0.05, "Vzz_axis": "at right angles to c", "isotope": "101Ru", "quadrupole_coupling_size_MHz": 57.5, "highest_NQR_line_MHz": 17.2}, "Ru5": {"Vzz_1e21_V_per_m2": 3.09, "asymmetry": 0.55, "Vzz_axis": "at right angles to c", "isotope": "101Ru", "quadrupole_coupling_size_MHz": 34.4, "highest_NQR_line_MHz": 9.8}, "P1": {"Vzz_1e21_V_per_m2": 3.2, "asymmetry": 0.68}, "P2": {"Vzz_1e21_V_per_m2": -1.78, "asymmetry": 0.6}, "P3": {"Vzz_1e21_V_per_m2": 2.64, "asymmetry": 0.88}}}, "structure": {"cell": {"a": 12.504, "c": 3.985}, "sites": [["Sm", "2c", "1/3", "2/3", 0], ["Sm", "3g", 0.1841, 0, 0.5], ["Ru", "1a", 0, 0, 0], ["Ru", "3f", 0.555, 0, 0], ["Ru", "3g", 0.7159, 0, 0.5], ["Ru", "6j", 0.1849, 0.8068, 0], ["Ru", "6k", 0.1247, 0.492, 0.5], ["P", "3f", 0.3746, 0, 0], ["P", "3f", 0.8134, 0, 0], ["P", "6k", 0.1715, 0.6952, 0.5]], "relaxed_in": "r²SCAN", "starting_structure": "a calculated one from the Materials Project"}, "ground_state": {"method": "r²SCAN", "program": "our DFT code", "energy_above_hull_meV_per_atom": 0, "magnetic_order_without_4f_moments": "none"}, "notes_on_the_results": {"notes": ["In 10²¹ V/m², Vzz comes out as +0.55 (asymmetry 0.00) at Sm1 and −4.43 (asymmetry 0.76) at Sm2. That isn't given as a value, since the 4f electrons are frozen as a round shell, which leaves out their own gradient.", "By Löwdin's projections, Ru1's d orbitals hold 7.64 electrons, and dxy + dx²−y² − (dxz + dyz)/2 − dz² is −0.23, with z along the axis of Vzz; Ru2's d orbitals hold 7.39 electrons, and dxy + dx²−y² − (dxz + dyz)/2 − dz² is −0.01, with z along the axis of Vzz; Ru4's d orbitals hold 7.49 electrons, and dxy + dx²−y² − (dxz + dyz)/2 − dz² is −0.14, with z along the axis of Vzz. These counts move charge from anions to cations, so they compare only between sites with like neighbours, and to about 0.03 electron. A positive imbalance makes Vzz more positive, but uneven p orbitals, which aren't counted, often outweigh it.", "At P1, P2 and P3, a coarser mesh of k-points may change the gradient by up to a quarter, or by 0.04 × 10²¹ V/m² where it is small.", "Where the asymmetry is near 1, Vzz's sign and axis say little."]}, "run_times": {"this_property": ["Our DFT code, r²SCAN single point with electric field gradients, 2 runs (36 atoms): 53 s (176 k-points) and 83 s (208 k-points) on 16 vCPUs.", "Our DFT code, r²SCAN single point (36 atoms, 208 k-points): 82 s on 16 vCPUs (AMD EPYC).", "Together these used 58 vCPU-minutes."]}}